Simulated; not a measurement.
{"formula": "ZnO", "space_group": "P6_3mc", "property": "Seebeck coefficient against doping and temperature", "of": {"carriers": "holes"}, "method": {"name": "Boltzmann equation at a constant relaxation time, on HSE06's bands with spin–orbit coupling", "program": "The DFT code and BoltzTraP2 26.3.1", "known_error": "In our only tests with gaps over 1 eV in r²SCAN, on three oxides and TiCoSb, whose gaps reach 2.2 eV, it fell short of all 14 measured coefficients, typically by a third. Our tests had bands that were fitted to HSE06's levels at fewer k-points. Our checks add no k-points between the lines that a note describes, so a value can occasionally be off by several times what they show, above all where many bands cross near an edge, as in a supercell."}, "notes": ["Each mass is that of one parabolic band with as many holes and the same conductivity or Seebeck coefficient.", "The values without an axis are for grains of all orientations side by side.", "While one sign of carrier conducts, the coefficient depends on how the relaxation time changes with energy, and not on its length. The second set of values has scattering in proportion to the density of states, which in doped crystals missed measurements by more, nearly always falling short, and sometimes had the wrong sign.", "Doping only moves the Fermi level in the static crystal's bands, which is crude at 10²¹ per cm³. Phonon drag and polarons are left out, and whether the crystal can be so doped or so heated isn't calculated.", "The remaining notes are on the crystal's structure and ground state.", "A crystal with this formula and space group has been made, but this one began from another, predicted structure, and needn't have the same arrangement of atoms.", "The gap of an oxide of Zn, Cd, In or tetravalent Sn in r²SCAN is often half the real one."], "caution": "Some of these results are doubtful; see the notes after them.", "values": {"net_doping_per_cm3": [1e+18, 1e+19, 1e+20, 1e+21], "seebeck_coefficient_microvolt_per_K": {"300 K": [647, 449, 256, 95], "600 K": [742, 543, 347, 165], "900 K": [798, 600, 403, 214]}, "seebeck_coefficient_with_scattering_by_density_of_states_microvolt_per_K": {"300 K": [574, 378, 196, 63], "600 K": [684, 486, 291, 122], "900 K": [743, 545, 348, 166]}, "seebeck_coefficient_by_axis_microvolt_per_K": {"a": {"300 K": [649, 451, 259, 99], "600 K": [746, 548, 351, 168], "900 K": [802, 604, 406, 217]}, "c": {"300 K": [642, 444, 249, null], "600 K": [null, null, null, null], "900 K": [null, null, null, null]}}, "conductivity_over_relaxation_time_1e18_per_ohm_m_s": {"300 K": [0.014, 0.14, 1.4, 12], "600 K": [0.013, 0.13, 1.3, 12], "900 K": [0.012, 0.12, 1.2, 12]}, "conductivity_over_relaxation_time_by_axis_1e18_per_ohm_m_s": {"a": {"300 K": [0.015, 0.15, 1.4, 14], "600 K": [0.014, 0.14, 1.4, 13], "900 K": [0.013, 0.13, 1.3, 13]}, "c": {"300 K": [0.012, 0.12, 1.2, null], "600 K": [null, null, null, null], "900 K": [null, null, null, null]}}, "fermi_level_below_the_valence_band_top_eV": {"300 K": [-0.12, -0.06, 0.0, 0.11], "600 K": [-0.31, -0.19, -0.07, 0.08], "900 K": [-0.52, -0.34, -0.16, 0.05]}, "conductivity_mass_in_electron_masses": {"300 K": [2.1, 2.1, 2.1, 2.3], "600 K": [2.2, 2.2, 2.3, 2.4], "900 K": [2.4, 2.4, 2.4, 2.4]}, "seebeck_mass_in_electron_masses": {"300 K": [3.3, 3.3, 3.3, 3.4], "600 K": [3.4, 3.4, 3.4, 3.5], "900 K": [3.5, 3.5, 3.5, 3.6]}, "highest_power_factor_over_relaxation_time_1e10_W_per_m_K2_s": {"300 K": 12, "600 K": 33, "900 K": 53}, "doping_at_that_power_factor_per_cm3": {"300 K": 5e+20, "600 K": 1e+21, "900 K": 1e+21}, "seebeck_coefficient_at_that_power_factor_microvolt_per_K": {"300 K": 141, "600 K": 165, "900 K": 214}, "gap_of_these_bands_eV": 2.43}, "structure": {"cell": {"a": 3.224, "c": 15.732}, "sites": [["Zn", "2a", 0, 0, 0], ["Zn", "2b", "1/3", "2/3", 0.1665], ["Zn", "2b", "1/3", "2/3", 0.8333], ["O", "2a", 0, 0, 0.1252], ["O", "2b", "1/3", "2/3", 0.292], ["O", "2b", "1/3", "2/3", 0.9588]], "relaxed_in": "r²SCAN", "starting_structure": "a calculated one from the Open Quantum Materials Database"}, "ground_state": {"method": "r²SCAN", "program": "dft", "energy_above_hull_meV_per_atom": 6, "magnetic_order": "none"}, "notes_on_the_results": {"notes": ["HSE06's levels were calculated at every k-point. A rough fit to them, from r²SCAN's bands, served only to choose the first of those k-points.", "The bands have a gap of 2.43 eV, against a gap of 1.14 eV in r²SCAN with spin–orbit coupling.", "The sums count the calculated bands' states within 1.2 eV of the band edges, with BoltzTraP2's limit on the Fermi function's argument (fd._FD_XMAX) set to 60. For the second set, our script finds the mean squared velocity at each energy in bins of 0.005 meV, on up to eight randomly shifted k-meshes.", "BoltzTraP2 interpolated the bands from 123 k-points that symmetry leaves distinct, and misses further points near the edges by about 2 meV. The crystal's lattice planes lie up to 15.7 Å apart, so each k-point near a band edge was put on a line of 12 across the zone, at right angles to those planes. As a check, the sums were repeated with lines of half as many, and with a Fourier series that is smoother from one line to the next, each time with other random shifts. That changes the given tables of Seebeck coefficients and conductivities by 5% or less, with a coefficient's size taken as at least 86 μV/K and at most 500. Any that it changes by over 5%, or doesn't give, is null, as is an axis's coefficient wherever its conductivity is. So is any mass or power factor that rests on one, or itself changes by over 10%, or whose best doping isn't settled.", "The highest power factor is sought among the dopings of 10¹⁷ to 10²¹ per cm³ that give the coefficient the carriers' own sign, and leave the Fermi level within 0.5 eV of the gap. At 600 and 900 K it is still rising at one of those limits.", "The remaining notes are on the crystal's structure and ground state.", "The crystal lies 6 meV per atom above another structure of this formula, a measured one (COD 2300450) in space group P6_3mc too but with its atoms arranged differently."]}, "run_times": {"this_property": ["r²SCAN+SOC single point with band energies, 3 runs (12 atoms, 98 k-points): from 9 s (bands at 10 k-points) to 13 s (bands at 38 k-points) on 16 vCPUs (AMD EPYC), summing to 34 s.", "r²SCAN+SOC single point with band energies, 3 runs (12 atoms, 98 k-points): from 14 s (bands at 6 k-points) to 21 s (bands at 3 k-points) on 4 vCPUs (AMD EPYC), summing to 53 s.", "Gaussian-process model of a hybrid's correction to the bands, 4 runs: 1 to 2 s each on 4 vCPUs (AMD EPYC), summing to 6 s.", "HSE06+SOC single point with band energies, 3 runs (12 atoms, 50 k-points, light settings): from 2.0 min (bands at 12 k-points) to 3.5 min (bands at 18 k-points) on 16 vCPUs (AMD EPYC), summing to 7.6 min.", "HSE06+SOC single point with band energies, 2 runs (12 atoms, 50 k-points, light settings): 9.9 min (bands at 80 k-points) and 16 min (bands at 63 k-points) on 16 vCPUs (Intel Xeon).", "BoltzTraP2, band interpolation and Boltzmann transport, 3 runs (12 atoms, 32 bands): from 59 s (84 irreducible k-points) to 71 s (123 irreducible k-points) on 4 vCPUs (AMD EPYC), summing to 3.3 min.", "Together these used 9.2 vCPU-hours."]}}